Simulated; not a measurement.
{"formula": "AgScZrS4", "space_group": "Imma", "property": "large polarons", "method": {"name": "r²SCAN, by Fröhlich's model and Feynman's solution of it, from the band masses, the Born charges and the vibrations at Γ", "program": "dft", "known_error": "In our tests on six simple semiconductors and halides, the electrons' coupling lay within 20% of the value that follows from measurements in five (listed by Devreese, arXiv:cond-mat/0004497) and was half of it in CuCl (whose measured phonon we took from memory), and holes, edges of d or f bands and compounds of Pb, Bi or Po weren't tested."}, "notes": ["Masses are in electron masses, at the polar phonons' energy from each band edge, and α is the Fröhlich coupling. The model leaves out short-range forces, which can trap a carrier whatever its α.", "The remaining notes are on the crystal's structure and ground state.", "r²SCAN puts Cu's and Ag's filled d levels too high, so such a compound's gap is typically 0.6 to 1.1 eV too narrow, and can close."], "caution": "Some of these results are doubtful; see the notes after them.", "values": {"electron_frohlich_coupling": 0.982, "electron_polaron_binding_meV": 36, "electron_polaron_mass_m_e": 0.5, "hole_frohlich_coupling": 1.17, "hole_polaron_binding_meV": 43, "hole_polaron_mass_m_e": 0.73, "mean_longitudinal_polar_phonon_meV": 36}, "structure": {"cell": {"a": 7.589, "b": 7.593, "c": 10.738}, "sites": [["Ag", "4e", 0, 0.25, 0.6203], ["Sc", "4a", 0, 0, 0], ["Zr", "4c", 0.25, 0.25, 0.25], ["S", "8h", 0, 0.019, 0.2426], ["S", "8i", 0.2299, 0.25, 0.0121]], "relaxed_in": "r²SCAN", "starting_structure": "a calculated one from the Alexandria database"}, "ground_state": {"method": "r²SCAN", "program": "dft", "energy_above_hull_meV_per_atom": 0, "magnetic_order": "none"}, "notes_on_the_results": {"notes": ["ε∞ is 8.17 and ε₀ is 23.9, and 1/ε∞ − 1/ε₀, as a mean over directions, is 0.0795. The longitudinal polar modes that screen most lie between 26 and 45 meV.", "Electrons, at Γ: the conductivity mass is 0.42, and α uses ⟨√m⟩² = 0.40. Summed over the polar modes, α is 0.98, and with a mean phonon of 36 meV the length √(ħ/2mω) is 16.2 Å. The polaron is bound by 36.3 meV, and its mass is 0.50.", "Holes, at Γ: the conductivity mass is 0.57, and α uses ⟨√m⟩² = 0.58. Summed over the polar modes, α is 1.17, and with a mean phonon of 37 meV the length √(ħ/2mω) is 13.3 Å. The polaron is bound by 43.5 meV, and its mass is 0.73. With the band's anisotropy, the coupling adds to the polaron's mass, to first order, as α = 1.43 would in a round band. By direction and band, the masses run from about 0.20 to 1.8 or more, so one mass stands for them only roughly.", "Each band within 0.12 eV of an edge is calculated out to 0.4 Å⁻¹ from it, and interpolated smoothly between the calculated directions. The conductivity mass is from the carriers' mean squared speed in those bands, by Boltzmann's weights. Their kT is set to two fifths of the phonons' energy, so that a parabolic band's current would be carried at that energy.", "For the coupling and the range of masses, a band is taken as a parabola in each direction, which understates α and the polaron's mass where it flattens further out. Where it doesn't reach the phonons' energy, the parabola is fitted where it comes nearest to that, and is rough. In the coupling, a split-off band counts by its Boltzmann factor at 300 K, or is left out if it's over 0.04 eV away and flat in some direction. A polaron's mass is the conductivity mass times the factor that Feynman's whole solution gives for the ellipsoid that best fits its band.", "With so narrow a calculated gap, ε∞ and a light band's mass can be far off, and the polarons' values with them."]}, "run_times": {"this_property": ["r²SCAN DFPT Γ-point phonons, permittivity and Born charges with their ground state (14 atoms, 4×4×4 k-mesh, 6×6×6 k-mesh for the density and further k-points of its own for the field's response): 94 s on 16 vCPUs (AMD EPYC).", "r²SCAN single point with band energies (14 atoms, 4×4×4 k-mesh, bands at 56 k-points): 9 s on 16 vCPUs (AMD EPYC).", "Together these used 27 vCPU-minutes."]}}